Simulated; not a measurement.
{"formula": "MgGeN2", "space_group": "Cm", "property": "point defect", "of": {"defect": "Ge vacancy", "site": ["Ge", "2a", 0.7463, 0, 0.2661]}, "method": {"name": "r²SCAN supercell at one k-point, searched from several starting structures in PBEsol, corrected for its size, and set against HSE06's band edges", "program": "VASP 6.6.1, with our DFT code for the band edges and the permittivity, and pydefect 0.10.1 for the correction"}, "notes": ["The remaining notes are on the crystal's structure and ground state.", "The gap in r²SCAN is typically 20 to 30% too narrow, by our tests."], "caution": "Some of these results are doubtful; see the notes after them.", "structure": {"cell": {"a": 10.547, "b": 3.149, "c": 5.738, "beta": 98.56}, "sites": [["Mg", "2a", 0, 0, 0], ["Mg", "2a", 0.2491, 0, 0.7536], ["Ge", "2a", 0.4955, 0, 0.5144], ["Ge", "2a", 0.7463, 0, 0.2661], ["N", "2a", 0.2004, 0, 0.0944], ["N", "2a", 0.4428, 0, 0.7956], ["N", "2a", 0.6728, 0, 0.5405], ["N", "2a", 0.9296, 0, 0.3325]], "relaxed_in": "r²SCAN", "starting_structure": "a calculated one from the Alexandria database"}, "values": {"host_band_gap_eV": 2.76, "stable_charges": [2, 1, 0, -1, -2, -3], "further_charges_may_be_stable": true, "transition_levels": [{"charges": "+2/+1", "above_valence_band_eV": 0.19, "below_conduction_band_eV": 2.57}, {"charges": "+1/0", "above_valence_band_eV": 0.5, "below_conduction_band_eV": 2.25}, {"charges": "0/-1", "above_valence_band_eV": 1.83, "below_conduction_band_eV": 0.93}, {"charges": "-1/-2", "above_valence_band_eV": 2.16, "below_conduction_band_eV": 0.6}, {"charges": "-2/-3", "above_valence_band_eV": 2.31, "below_conduction_band_eV": 0.45}], "formation_energy_with_fermi_level_at_valence_band_top_eV": {"+2": 5.88, "+1": 6.07, "0": 6.57, "-1": 8.4, "-2": 10.56, "-3": 12.87, "-4": 15.88}, "formation_energy_with_fermi_level_in_mid_gap_eV": 6.57, "growth_for_these_energies": {"chemical_potentials_from_elements_at_0_K_eV": {"Ge": 0.0}, "in_equilibrium_with": ["elemental Ge", "solid Mg₃N₂ from the Materials Project"]}, "unpaired_electrons": {"+2": 0, "+1": 1, "0": 0, "-1": 1, "-2": 2, "-3": 1}, "capture_of_a_carrier": {"charge_before": -1, "captures": "hole", "zero_phonon_line_eV": 1.83, "relaxation_energy_eV": 0.78, "mean_phonon_energy_meV": 78, "huang_rhys_factor": 10.0, "classical_barrier_to_nonradiative_capture_eV": 0.35, "emission_peak_if_radiative_eV": 1.05, "emission_width_at_300_K_eV": 0.61}}, "ground_state": {"method": "r²SCAN", "program": "our DFT code", "energy_above_hull_meV_per_atom": 99, "magnetic_order": "none"}, "notes_on_the_results": {"notes": ["Charges from +2 to −4 were calculated, in a supercell of 80 atoms whose images lie 10.5 Å apart. There, at one mean-value k-point, away from Γ, VASP relaxed 54 defect structures with PBEsol, and then, with r²SCAN, the best at each charge that the defect held. A relaxation stops, often at its first step in the second functional, once it is predicted to gain under 4 meV more in the first or 8 meV in the second, and that gain is counted. One that runs out of steps may have up to 50 meV left. The size correction (after Kumagai and Oba) uses a static permittivity of 7.8 to 10.1 by axis. Of two sites it is on the one that is lowest at a charge of −4, by 1.01 eV in PBEsol. Its other charges were started only there, and on another site its levels may differ.", "Aligned by the mean electrostatic potential, HSE06's valence-band top lies 0.62 eV below r²SCAN's, and its conduction-band bottom 0.19 eV above r²SCAN's, whose gap is 1.94 eV with the supercell's settings. Unless it is said below, a deep level stays put while those edges move, so its depth changes by that edge's shift.", "At a charge of −3, with one unpaired electron and 71% of the atoms' spin on one N, its 4 nearest N (at first 1.86 to 1.91 Å away) move about 0.25 Å outwards. At a charge of −2, with two unpaired electrons and 73% of the atoms' spin on two N, its 4 nearest N (at first 1.86 to 1.91 Å away) move by 0.1 to 0.4 Å outwards. At a charge of −1, with one unpaired electron and 61% of the atoms' spin on one N, one N atom nearby moves 2.2 Å, into the empty site, and then has 2 N at 1.43 Å. At a charge of 0, one N atom nearby moves 2.3 Å, into the empty site, and then has 2 N at 1.34 Å. At a charge of +1, with one unpaired electron and 49% of the atoms' spin on one Ge and one N, one N atom nearby moves 2.3 Å, into the empty site, and then has 2 N at 1.34 Å.", "By these energies the crystal can't form from N₂ at 1000 K and 1 bar (−1.03 eV for N), so the growth that needs the least of that gas is taken, whether or not it is the best.", "At a charge of −1 the defect can capture a hole from the valence-band top, which frees 1.83 eV. The atoms then move, by 1.6 amu^½ Å in mass-weighted distance, and give 0.78 eV to phonons, so the emission peaks at 1.05 eV. Of that relaxation, 0.18 eV is the correction for the cell's size, mostly for the ions' polarisation beyond it. The motion and its forces are only those within the cell. By the forces that set off that motion, the phonons' mean energy is 78 meV, and so the Huang–Rhys factor is 10. That makes the band 0.58 eV wide at half its height in the cold, and 0.61 eV at 300 K. The two states' parabolas cross 0.35 eV up, which is the classical barrier to capture without light. Any error in HSE06's gap passes into these energies. Stiff modes rule the phonons' mean energy, so the Huang–Rhys factor is a lower bound. The hole is taken from its band's edge, though by this method it first traps itself in this crystal, by 0.17 eV, which would lower the zero-phonon line by as much. In our tests in GaN, this method's emission peaks were 0.15 to 0.9 eV too low.", "At a charge of −2 or above, the vacancy's holes can bond the anions around it in many ways. So further starting structures brought those anions together, or moved one towards the empty site. The most promising new structures, if any, were also relaxed in r²SCAN, and count where it finds them clearly lower. A still lower one isn't ruled out. That near the valence-band top, and at so high a charge, (+2/+1) may not lie in the gap at all, given the error of the correction for the cell's size.", "With the Fermi level at the conduction-band bottom, Mg on Ge's site and a distant vacancy of Mg together cost 2.8 eV less, so there this vacancy may turn into such a pair. The closed shell at a charge of −4 didn't come out stable, but may be, since in r²SCAN the size correction and the valence-band top's move to HSE06's come to over two thirds of its level's height.", "The size correction reaches 4.4 eV, so the energy at a charge of −3 and −4 is less sure. The level (+2/+1) lies inside r²SCAN's own valence band, and would leave the gap if it moved with that edge to HSE06's. The level (+1/0) lies inside r²SCAN's own valence band, and would leave the gap if it moved with that edge to HSE06's. By this method, the last hole at a charge of +2 is bound hardly more deeply, if at all, than one that traps itself in the perfect crystal, which gains 0.17 eV with its self-interaction avoided. So it may belong or pass to the host, and that charge may not be stable. The charge −2 is stable by only 0.07 eV, which is within this method's error, so it may not be stable at all. Its structure at a charge of +2 isn't described here, and may differ by bonds that are broken or made. Each charge's spin was chosen at a k-point that splits degenerate levels, and in PBEsol unless another came close there, so a higher one may be the true one. Only the nearest neighbours are listed, so longer bonds may be left out. HSE06 often makes so wide a gap too narrow, by a few tenths of an eV or, in the widest, by over 2 eV, so levels may lie further from one edge or both than is given, and one just inside the true gap may be missed. The edges' error also passes into the formation energies of charged states, and of those with a shallow or localised carrier.", "The remaining notes are on the crystal's structure and ground state.", "The crystal lies 99 meV per atom above another structure of this formula, one from the Materials Project in space group Pna2_1."], "on_the_method": {"known_error": "This sort of defect wasn't checked systematically, but donors' levels deeper than 0.1 eV were 0.4 eV from measured ones on average, and anion vacancies' 0.6 eV; formation energies were 0.5 eV off for Schottky and Frenkel pairs, nearly all in halides, and a like calculation of neutral oxygen vacancies was 0.8 eV off."}}, "run_times": {"this_property": ["Our DFT code, r²SCAN single point (8 atoms, 96 k-points): 9 s on 4 vCPUs (Intel Xeon).", "Our DFT code, HSE06 single point with band energies (8 atoms, 96 k-points, bands at 2 k-points): 14 min on 16 vCPUs (Intel Xeon).", "Our DFT code, r²SCAN single point with band energies (8 atoms, 225 k-points, bands at 4 k-points): 12 s on 4 vCPUs (Intel Xeon).", "Our DFT code, r²SCAN DFPT Γ-point phonons, permittivity and Born charges with their ground state (8 atoms, 160 k-points, further k-points of its own for the field's response): 42 s on 16 vCPUs (Intel Xeon).", "pydefect, finite-size charge corrections, 53 runs: 2 to 4 s each on 4 vCPUs, summing to 1.9 min.", "Its runs, timed or not, include those on the perfect crystal, and any on an element, but not those behind its hull of competing phases."]}}